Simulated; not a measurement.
{"formula": "Ca2BiVO6", "space_group": "Cmc2_1", "property": "effective masses", "method": {"name": "r²SCAN without spin–orbit coupling or phonons, as the bare bands' conductivity masses, averaged over each edge's carriers at 300 K", "program": "The DFT code and BoltzTraP2 26.3.1"}, "notes": ["A carrier's mass is the harmonic mean over directions.", "The distance to the next band is the least at one k-point, among the states within 0.1 eV of the edge.", "Spin–orbit coupling on its heavy atoms can change the masses markedly.", "Coordinates of k are in the reciprocal axes of the conventional cell."], "caution": "Some of these results are doubtful; see the notes after them.", "structure": {"cell": {"a": 8.877, "b": 11.937, "c": 5.545}, "sites": [["Ca", "8b", 0.1965, 0.1064, 0], ["Bi", "4a", 0, 0.4099, 0.0139], ["V", "4a", 0, 0.1836, 0.4523], ["O", "4a", 0, 0.0534, 0.3216], ["O", "4a", 0, 0.1825, 0.7621], ["O", "8b", 0.1525, 0.496, 0.7532], ["O", "8b", 0.1559, 0.2475, 0.3343]], "relaxed_in": "r²SCAN", "starting_structure": "a calculated one from the Materials Project"}, "values": {"electron_mass_mₑ": 14, "electron_masses_by_direction_mₑ": {"along a": 7.2, "along c": 17, "along b": 44}, "electron_density_of_states_mass_mₑ": 21, "effective_density_of_conduction_states_at_300_K_per_cm3": 2.4e+21, "conduction_bottom_at": "near k = (0.48, 0.52, 0.33)", "distance_to_the_next_conduction_band_eV": 0.0, "hole_mass_mₑ": 4.4, "hole_masses_by_direction_mₑ": {"along c": 1.9, "along b": 8.7, "along a": 30}, "hole_density_of_states_mass_mₑ": 8.2, "effective_density_of_valence_states_at_300_K_per_cm3": 5.9e+20, "valence_top_at": "near k = (0, 0.78, 0)", "distance_to_the_next_valence_band_eV": 0.39}, "ground_state": {"method": "r²SCAN", "program": "dft", "energy_above_hull_meV_per_atom": 0, "magnetic_order": "none"}, "notes_on_the_results": {"notes": ["The remaining notes are on the crystal's structure and ground state.", "Without spin–orbit coupling, a wide gap in r²SCAN of an oxide of Bi is typically within about 10% of the measured edge of absorption."], "on_the_method": {"known_error": "We have no test on bands as narrow as its electrons' and holes', whose masses depend strongly on the functional, and whose real carriers often hop as small polarons."}}, "run_times": {"this_property": ["r²SCAN single point with band energies, 4 runs (20 atoms, 36 k-points): from 15 s (bands at 42 k-points) to 42 s (bands at 320 k-points) on 16 vCPUs (AMD EPYC), summing to 2.1 min.", "r²SCAN single point with band energies, 2 runs (20 atoms, 36 k-points): 12 s (bands at 2 k-points) and 22 s (bands at 24 k-points) on 4 vCPUs (AMD EPYC).", "BoltzTraP2, band interpolation and Boltzmann transport (20 atoms, 6 bands, 276 irreducible k-points): 4 s on 4 vCPUs (AMD EPYC).", "Together these used 36 vCPU-minutes."]}}